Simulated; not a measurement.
{"formula": "Rh3In", "space_group": "I4/mmm", "property": "Bader charges", "method": {"name": "r²SCAN, with Bader's analysis of the density", "program": "our DFT code", "known_error": "In our tests on over 100 crystals, our DFT code's and VASP's mean charges of an element differed by 0.01 e in the median, and by about 0.3 e at most, in perchlorates, where our DFT code's match a calculation with all the electrons."}, "notes": ["Sites are numbered by element in the order of the structure's list, and are given only where an element's atoms differ by 0.05 e or more.", "A Bader charge is not an oxidation state: in a salt it's usually smaller, and in an alloy it also counts how the atoms share the space.", "Our own script averages the atoms' charges, and gives any maximum of the density on a bond between two like atoms of a non-metal or metalloid to those atoms.", "Electrons between the atoms, as in an electride, count as an atom's unless the density has a maximum there."], "caution": "The crystal's structure or ground state is in some doubt; see the notes after the results.", "values": {"mean_charges_e": {"Rh": -0.26, "In": 0.79}, "charges_of_unlike_sites_e": {"Rh1": -0.21, "Rh2": -0.29}, "mean_basin_volumes_Å3": {"Rh": 15.6, "In": 13.5}}, "structure": {"cell": {"a": 3.956, "c": 7.7}, "sites": [["Rh", "2a", 0, 0, 0], ["Rh", "4d", 0, 0.5, 0.25], ["In", "2b", 0, 0, 0.5]], "relaxed_in": "r²SCAN", "starting_structure": "a calculated one from the Alexandria database"}, "ground_state": {"method": "r²SCAN", "program": "our DFT code", "energy_above_hull_meV_per_atom": 44, "magnetic_order": "none"}, "notes_on_the_results": {"notes": ["The remaining notes are on the crystal's structure and ground state.", "Learned potentials relaxed some other structures of this formula and put them higher, and DFT didn't calculate them, so one may still be lower."]}, "run_times": {"this_property": ["Our DFT code, r²SCAN single point with Bader charges (4 atoms, 3,456 k-points): 19 s on 4 vCPUs (AMD EPYC)."]}}